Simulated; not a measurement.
{"formula": "SrLa4Al4TiO15", "space_group": "Pmma", "property": "refractive index and optical absorption", "method": {"name": "r²SCAN by independent particles, moved to HSE06's gap, without excitons, local fields, phonons or spin–orbit coupling", "program": "dft", "known_error": "In our tests on 54 crystals with direct gaps over 1.2 eV, it missed the refractive index measured below the gap by 3% on average, while Abbe numbers were about a quarter too high, and absorption near the edge was often only half the measured."}, "notes": ["r²SCAN misplaces the f levels of La, so the transitions from or to them are unreliable.", "The onsets share the error of HSE06's gap. In our tests on 25 oxides of early transition metals to which it gave 2 to 4 eV, HSE06 missed the measured gap, mostly an edge of absorption, by 0.4 eV on average, and was usually too wide.", "The remaining notes are on the crystal's structure and ground state.", "The gap in r²SCAN is typically 20 to 30% too narrow, by our tests."], "structure": {"cell": {"a": 5.381, "b": 3.819, "c": 26.957}, "sites": [["Sr", "2e", 0.25, 0, 0.053], ["La", "2e", 0.25, 0, 0.2522], ["La", "2e", 0.25, 0, 0.4505], ["La", "2e", 0.25, 0, 0.6484], ["La", "2e", 0.25, 0, 0.8455], ["Al", "2f", 0.25, 0.5, 0.1535], ["Al", "2f", 0.25, 0.5, 0.3515], ["Al", "2f", 0.25, 0.5, 0.5495], ["Al", "2f", 0.25, 0.5, 0.7473], ["Ti", "2f", 0.25, 0.5, 0.9479], ["O", "2b", 0, 0.5, 0], ["O", "2d", 0, 0.5, 0.5], ["O", "2e", 0.25, 0, 0.155], ["O", "2e", 0.25, 0, 0.3517], ["O", "2e", 0.25, 0, 0.5495], ["O", "2e", 0.25, 0, 0.7476], ["O", "2e", 0.25, 0, 0.9464], ["O", "4j", -0.0001, 0.5, 0.401], ["O", "4j", -0.0001, 0.5, 0.698], ["O", "4j", 0.0015, 0.5, 0.7971], ["O", "4j", 0.0006, 0.5, 0.8958]], "relaxed_in": "r²SCAN", "starting_structure": "a calculated one from the Materials Project"}, "values": {"refractive_index_at_long_wavelengths": 2.06, "electronic_permittivity": 4.24, "refractive_index_at_589_nm": 2.1, "refractive_index_at_589_nm_by_polarisation": {"along a": 2.1, "along b": 2.1, "along c": 2.11}, "birefringence_at_long_wavelengths": 0.009, "birefringence_at_589_nm": 0.01, "abbe_number": 35, "onset_of_direct_absorption_at_1_per_μm_eV": 4.21, "onset_above_band_gap_eV": 0.47, "onset_of_direct_absorption_at_10_per_μm_eV": 5.21, "direct_absorption_at_589_nm_per_μm": 0, "efficiency_of_an_ideal_solar_cell_0.5_μm_thick_by_direct_absorption_percent": 0.0}, "ground_state": {"method": "r²SCAN", "program": "dft", "energy_above_hull_meV_per_atom": 7, "magnetic_order": "none"}, "notes_on_the_results": {"notes": ["Every transition is moved up by 1.11 eV, which makes the least direct gap 3.79 eV, as in HSE06. The band gap in HSE06 is 3.74 eV, and without phonons nothing is absorbed between the two. The calculated cell is nearly 10 copies of a smaller one, whose bands it folds together, so the least direct gap here may be an indirect gap of that smaller cell.", "The transition across r²SCAN's least direct gap, at Γ in this cell's folded zone, is forbidden or nearly so: its Kane energy 2|p|²/m is under 0.01 eV. The first transition at that point whose mean Kane energy is 1 eV or more lies 1.43 eV higher.", "Direct absorption that is under 1 per μm, but can still matter in a thick piece, begins at the least direct gap of 3.79 eV.", "The polarisations' onsets lie close together: their spread, from where one reaches 1 per μm to where all do, is 0.04 eV.", "Up to 11 eV, the mean ε₂, smoothed by 0.1 eV, has peaks of 4.2 at 7.1 eV and 6.0 at 9.0 eV."]}, "run_times": {"this_property": ["HSE06 single point with band energies (50 atoms, 30 k-points, bands at 6 k-points): 48 s on 32 vCPUs (AMD EPYC).", "r²SCAN single point with independent-particle optics (50 atoms, 36 k-points, 18-point k-mesh for the optics, 413 bands, k·p interpolation between the k-points): 79 s on 16 vCPUs (AMD EPYC).", "r²SCAN single point with independent-particle optics (50 atoms, 36 k-points, 1 k-point for the optics, 189 empty bands): 33 s on 16 vCPUs (AMD EPYC).", "Together these used 55 vCPU-minutes."]}}